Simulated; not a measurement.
{"formula": "Cd2SnO4", "space_group": "Pbam", "property": "the band gap as a Kohn–Sham gap plus an explicit derivative discontinuity", "method": {"name": "the GLLB-SC potential, starting from the crystal as relaxed in r²SCAN", "program": "GPAW 26.7.0", "run_in": "GLLB-SC", "in_general": "Kuisma and colleagues' potential (2010) models exact exchange, and jumps when an electron is added. It runs self-consistently on the ground state's structure, in any antiferromagnetic order, without spin–orbit coupling. Against measured gaps (Tran and Blaha's list, 2017), at measured cells, ours err by 0.35 eV without bias for 29 common s–p semiconductors. They average 0.8 eV too high for 19 wide-gap insulators, and 0.9 too low for four copper(I) compounds. GPAW gives the levels and the discontinuity, and our own scripts find the band edges. Any check in JDFTx uses pseudopotentials from an atomic solver of our own, since it can't read GPAW's files."}, "structure": {"cell": {"a": 5.586, "b": 9.935, "c": 3.2}, "sites": [["Cd", "4g", 0.06, 0.3233, 0], ["Sn", "2b", 0, 0, 0.5], ["O", "4g", 0.2343, 0.0408, 0], ["O", "4h", 0.1361, 0.8082, 0.5]], "relaxed_in": "r²SCAN", "starting_structure": "a measured one from the Crystallography Open Database"}, "values": {"band_gap_in_GLLB-SC_in_eV": 2.05, "excess_of_the_least_direct_gap_over_the_band_gap_in_GLLB-SC_in_eV": 0.02}, "notes_on_the_results": {"notes": ["Band gap in GLLB-SC, by GPAW, on the structure that r²SCAN gave: 2.05 eV, indirect, from the zone-boundary point k = (0, 0, 0.5) to Γ. The least direct gap is 2.08 eV, at Γ. Here k is in the reciprocal axes of the conventional cell.", "The Kohn–Sham levels lie 1.43 eV apart, and the derivative discontinuity raises the empty ones by 0.62 eV.", "Band gap in r²SCAN itself, by our DFT code in the ground state: 1.13 eV, indirect, from the zone-boundary point k = (0, 0, 0.5) to Γ."]}, "run_times": {"this_calculation": ["GPAW, GLLB-SC ground state and band-edge search (14 atoms, 60 k-points): 2.5 min on 16 vCPUs (AMD EPYC)."]}}